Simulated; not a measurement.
{"title": "On bare rutile SnO₂(110), one Sn atom takes 3 dmae", "sort": "removal by an acid", "process": "A model of a step in thermal atomic layer etching. Materials and reagents are varied systematically, so this pair needn't be a known or workable etch.", "surface": "bare rutile SnO₂(110). The reacting atom is one of the top Sn atoms, chosen for its low coordination. It starts with 5 O as neighbours.", "notation": "Each energy is that of its equation's right side less the left, so it's negative where energy is released. What isn't in square brackets is a gas. dmae is 2-dimethylaminoethoxide.", "series": [{"series": "On oxides, a metal atom takes 3 dmae", "what_changes": "the surface", "here": "bare rutile SnO₂(110)"}, {"series": "On the (110) face of a rutile dioxide, a metal atom takes 3 dmae", "what_changes": "the compound", "here": "SnO₂"}, {"series": "On bare rutile SnO₂(110), one Sn atom takes 3 of an anionic ligand", "what_changes": "the ligand", "here": "dmae"}, {"series": "On bare rutile SnO₂(110), one Sn atom takes one dmae after another", "what_changes": "their number", "here": 3}], "method": {"slab": "The slab was cut from the bulk crystal, with 4 trilayers, of which the lowest 2 are held. Its back is bare and relaxed. For this record DFT relaxed all but the 72 held atoms of the slab's 144 (Sn₄₈O₉₆), in a periodic cell of 11.71 by 11.71 Å at 70° (1.29 nm²) that is 32.5 Å high.", "dft": "Plane-wave PAW DFT in our DFT code, with a cutoff of 570 eV (around which the plane waves fade out), the Γ point alone, Gaussian smearing of 0.02 eV and a dipole correction. Each gas is one molecule in a box, at the same cutoff. Structures were converged on r²SCAN+rVV10's own forces, to 0.03 eV/Å unless a doubt says otherwise, by our optimiser, in which a learned potential only chooses the next point. Each energy is then a single point with a search for lower electronic states, magnetic ones included. The values in HSE06-D3(BJ), rev-vdW-DF2, RPBE and ωB97M-V are such single points on r²SCAN+rVV10's structures, and not those methods' own minima or saddles. RPBE has no dispersion term, so can put a state that dispersion binds, as it does a large adsorbed molecule, far too high.", "search": "Each changed surface was searched with the potential PET-MAD-S 1.6, learned from r²SCAN without spin, with D3(BJ) added, in 432 to 912 relaxations from random starts, short hot dynamics, ligands placed anew, hops of anions and hops of protons. Only forms in which every ligand is whole and bonded to the reacting atom, and no other metal atom has moved by over 1.6 Å, were counted. Those counts include a deeper search, from new starts and with more moves of anions, for the surface with 2 dmae on its Sn atom and 2 H on its O atoms and the surface with 3 dmae on its Sn atom and 3 H on its O atoms. Molecules' shapes and spins were searched with the learned potential OrbMol-v2. DFT relaxed the lowest one or few of each, and its own lowest is given. A lower form may exist."}, "known_errors": ["This sort missed our check against whether acetylacetone etches oxide powders continuously, a little or not at all, which tests only an order. Over 9 cases, the energy of an atom's whole removal from one flat face in r²SCAN+rVV10 put 7 of 20 like pairs (35%) in the measured order, where the mark was 75% and chance gives 50%. So these energies alone don't tell which oxides an acid etches. No other acid was tested. Split afterwards, 4 of 6 pairs of one valence were right, but only 3 of the other 14. The likely reason is that these energies lack the entropy of the gas that is used up, and so favour a metal that takes more ligands.", "A search with twice the effort and another seed led DFT to a form of one of the changed surfaces over 0.1 eV lower in 11 of 46 repeated cases (by up to 1.33 eV). Those repeats were made without any deeper search. On halides, slabs with 1.5 to 2.1 times the atoms changed 12 cases' energies by 0.076 eV on average (2.1% of their mean size), and by at most 0.22. VASP, on the same structures and where it found the same total moments, changed 26 cases' energies by 0.035 eV on average (1.3% of their mean size), and by at most 0.18. A finer k-mesh changed 24 cases' energies by 0.007 eV on average (0.2% of their mean size), and by at most 0.08.", "With two or more ligands on the atom, one search alone can miss a far lower form. ", "Molecules and crystals passed our check of the changes between like cases, against measured or tabulated enthalpies, which include the vibrations that these energies lack. r²SCAN+rVV10's mean errors, with their shares of the enthalpies' mean size, were 0.17 eV (5%) for 19 sublimations of halides, 0.10 eV (9%) for 13 gaseous dimers and adducts, 0.31 eV (33%) for 9 gas reactions that each exchange two to four F for Cl (half of it from InF₃ alone) and 0.33 eV (35%) for 4 reactions that form gaseous acetylacetonates. In the first two groups its values mostly lie above the enthalpies. On r²SCAN+rVV10's structures the four shares were 4, 8, 50 and 52% in HSE06-D3(BJ); 11, 10, 39 and 46% in rev-vdW-DF2; 43, 42, 41 and 53% in RPBE; 4, 5, 35 and 24% in ωB97M-V.", "Energies are electronic ones, extrapolated to no smearing, with no zero-point, thermal or entropy terms and no spin–orbit coupling. They hold for this slab and coverage, and the slab's size wasn't varied for this case.", "These are differences between minima. No barrier was calculated, nor any decomposition of the ligands, and each gas is the one written molecule, though some would condense or form larger ones."], "doubts": ["Binding on this face changes with the number of layers. On the bare slab, split water is bound about 0.1 eV (6%) more weakly than with five or six.", "Some of these results are doubtful; see the notes after them."], "values": [{"quantity": "energy to take up the last ligand from its acid", "definition": "[the surface with 2 dmae on its Sn atom and 2 H on its O atoms] + Hdmae → [the surface with 3 dmae on its Sn atom and 3 H on its O atoms]", "eV": {"r²SCAN+rVV10": -2.29, "HSE06-D3(BJ)": -2.07, "rev-vdW-DF2": -2.13, "RPBE": -1.17, "ωB97M-V": -2.41}, "agreement": "The 4 methods with dispersion agree on the sign, and span 0.34 eV, or 15% of r²SCAN+rVV10's value. RPBE, without dispersion, has the same sign as r²SCAN+rVV10."}], "notes": ["In the search for the surface with 2 dmae on its Sn atom and 2 H on its O atoms, the learned potential met a form 2.47 eV below its own lowest, in which a ligand was no longer bonded to the reacting atom, and which DFT didn't calculate. That form was passed over, so the state may be metastable.", "With 2 dmae, 1 of the surface's own O has changed site. That state's energy includes this, on which the methods can differ much.", "In the search for the surface with 3 dmae on its Sn atom and 3 H on its O atoms, the learned potential met a form 1.65 eV below its own lowest, in which a ligand was no longer bonded to the reacting atom, and which DFT didn't calculate. That form was passed over, so the state may be metastable.", "With 3 dmae, the Sn atom has moved 5.7 Å from its site, and is already partly removed."], "states": {"about": "All of these are r²SCAN+rVV10's, unless a key names another method. An atom's number is its place in the cell, and a bonded neighbour is any atom within about 1.3 times the sum of the covalent radii. A slab's gap and edges are those of the whole thin slab at its k-points, surface states and underside included, so they aren't the material's own. The dipole is the whole cell's, and is positive where its positive end is on top. Numbers differ from state to state. Positions are those of the reacting atom, its ligands and their bonded neighbours, or of the atoms around a vacancy, with the vacuum along +z.", "each": [{"state": "the starting surface", "formula": "Sn₄₈O₉₆", "bonded_neighbours_Å": {"Sn116": "O104 1.98, O127 2.05, O128 2.05, O134 2.05, O133 2.05"}, "bonds_that_tie_it_to_the_surface_Å": {"Sn116": [1.98, 2.05, 2.05, 2.05, 2.05]}, "bader_charges_e": {"Sn116": 2.53}, "gap_eV": {"r²SCAN+rVV10": 1.44, "HSE06-D3(BJ)": 2.43}, "band_edges_from_the_vacuum_eV": {"r²SCAN+rVV10": {"highest_filled": -7.84, "lowest_empty": -6.4}, "HSE06-D3(BJ)": {"highest_filled": -8.65, "lowest_empty": -6.22}}, "dipole_e_Å": -0.02}, {"state": "the surface with 2 dmae on its Sn atom and 2 H on its O atoms", "formula": "Sn₄₈C₈H₂₂N₂O₉₈", "other_starts_relaxed_by_dft_lie_higher_by_eV": [0.48, 0.65, 1.29, 1.43, 1.43, 1.59], "bonded_neighbours_Å": {"Sn116": "O134 2.03, O127 2.04, O128 2.05, O104 2.05, O146 2.07, O163 2.31", "H145": "O143 0.99", "H162": "O133 0.97"}, "bonds_that_tie_it_to_the_surface_Å": {"Sn116": [2.03, 2.04, 2.05, 2.05]}, "ligands'_bonds_to_metal_atoms_Å": ["dmae: O146–Sn116 2.07, N149–Sn117 2.45", "dmae: O163–Sn115 2.23, O163–Sn116 2.31, O163–Sn121 2.30, N166–Sn115 2.44"], "rise_from_its_starting_place_Å": 0.21, "bader_charges_e": {"Sn116": 2.58, "O146": -1.25, "N149": -1.07, "O163": -1.19, "N166": -1.1, "sum over the ligands": -1.04}, "gap_eV": {"r²SCAN+rVV10": 1.4, "HSE06-D3(BJ)": 2.47}, "dipole_e_Å": 1.28}, {"state": "the surface with 3 dmae on its Sn atom and 3 H on its O atoms", "formula": "Sn₄₈C₁₂H₃₃N₃O₉₉", "other_starts_relaxed_by_dft_lie_higher_by_eV": [0.19, 0.36, 0.44, 0.48], "bonded_neighbours_Å": {"Sn116": "O178 2.02, O139 2.11, O162 2.12, O146 2.15, O140 2.17, O130 2.28, N181 2.45", "H145": "O134 0.98", "H194": "O143 0.96", "H195": "O127 0.99"}, "bonds_that_tie_it_to_the_surface_Å": {"Sn116": [2.11, 2.17, 2.28]}, "ligands'_bonds_to_metal_atoms_Å": ["dmae: O146–Sn116 2.15, O146–Sn118 2.08, N149–Sn117 2.49", "dmae: O162–Sn116 2.12, O162–Sn119 2.12, N165–Sn120 2.51", "dmae: O178–Sn116 2.02, N181–Sn116 2.45"], "rise_from_its_starting_place_Å": 2.48, "bader_charges_e": {"Sn116": 2.51, "O146": -1.23, "N149": -1.05, "O162": -1.22, "N165": -1.05, "O178": -1.19, "N181": -1.08, "sum over the ligands": -1.61}, "gap_eV": {"r²SCAN+rVV10": 1.53, "HSE06-D3(BJ)": 2.53}, "band_edges_from_the_vacuum_eV": {"r²SCAN+rVV10": {"highest_filled": -4.95, "lowest_empty": -3.42}, "HSE06-D3(BJ)": {"highest_filled": -5.71, "lowest_empty": -3.18}}, "dipole_e_Å": 2.05}, {"state": "Hdmae", "formula": "C₄H₁₁NO", "bonded_neighbours_Å": {"H1": "O2 0.97"}, "bader_charges_e": {"H1": 0.57, "O2": -1.14, "N5": -1.05}}]}, "notes_on_the_results": {"doubts": ["In the surface with 2 dmae on its Sn atom and 2 H on its O atoms the ligands come within 2.8 Å of their periodic images, so its energy is that of a crowded layer.", "In the surface with 3 dmae on its Sn atom and 3 H on its O atoms the ligands come within 2.0 Å of their periodic images, so its energy is that of a crowded layer."]}, "run_times": ["r²SCAN+rVV10 relaxation in our DFT code, with the learned potential PET-MAD choosing the steps, 15 runs (144 to 195 atoms): 77 to 482 s each on 16 vCPUs (AMD EPYC, Intel Xeon).", "r²SCAN+rVV10 single point in our DFT code, with a search for lower electronic states, 15 runs (144 to 195 atoms): 75 to 1,070 s each on 16 vCPUs (AMD EPYC, AMD EPYC 9755, Intel Xeon, Intel Xeon 6975P-C).", "search for low forms with the learned potential PET-MAD and D3(BJ), 7 runs (147 to 195 atoms): 2,327 to 9,517 s each on 16 vCPUs (AMD EPYC, Intel Xeon).", "search for low forms with the learned potential PET-MAD and D3(BJ) (144 atoms): 1,638 s on 32 vCPUs (Intel Xeon).", "rev-vdW-DF2 single point in our DFT code, with a search for lower electronic states, 3 runs (144 to 195 atoms): 55 to 171 s each on 16 vCPUs (AMD EPYC, AMD EPYC 9755, Intel Xeon 6975P-C).", "RPBE single point in our DFT code, with a search for lower electronic states, 3 runs (144 to 195 atoms): 53 to 113 s each on 16 vCPUs (AMD EPYC, Intel Xeon 6975P-C).", "HSE06-D3(BJ) single point in our DFT code, with a search for lower electronic states (144 atoms): 14 s on one H200.", "ωB97M-V single point in our DFT code, with a search for lower electronic states (144 atoms): 31 s on one H200.", "HSE06-D3(BJ) single point in our DFT code, with a search for lower electronic states, 2 runs (178 to 195 atoms): 21 to 23 s each on one H100.", "ωB97M-V single point in our DFT code, with a search for lower electronic states, 2 runs (178 to 195 atoms): 52 s each on one H100.", "search for a molecule's low forms with the learned potential OrbMol-v2 (17 atoms): 43 s on 8 vCPUs (AMD EPYC).", "r²SCAN+rVV10 relaxation of a molecule in our DFT code, with the learned potential OrbMol-v2 choosing the steps (17 atoms): 22 s on 16 vCPUs (AMD EPYC).", "r²SCAN+rVV10 single point of a molecule in our DFT code, with a search for lower electronic states (17 atoms): 51 s on 8 vCPUs (AMD EPYC).", "rev-vdW-DF2 single point of a molecule in our DFT code, with a search for lower electronic states (17 atoms): 31 s on 8 vCPUs (AMD EPYC).", "RPBE single point of a molecule in our DFT code, with a search for lower electronic states (17 atoms): 18 s on 8 vCPUs (AMD EPYC).", "HSE06-D3(BJ) single point of a molecule in our DFT code, with a search for lower electronic states (17 atoms): 17 s on one H200.", "ωB97M-V single point of a molecule in our DFT code, with a search for lower electronic states (17 atoms): 19 s on one H200."]}